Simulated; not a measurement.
{"formula": "TaMn2", "space_group": "Fd-3m", "property": "orbital make-up of the electronic states", "method": {"name": "r²SCAN, with Löwdin's projections of the states", "program": "our DFT code", "known_error": "In our tests on 61 crystals, our DFT code and VASP agreed within 0.05 eV on a centre and 1 point on a share nine times in ten, but another choice of orbitals often changes a share by 10 to 60% of itself, and typically moves a centre by 0.1 eV, or by 0.3 for an early metal's d and 0.7 for a metal's p."}, "notes": ["Our DFT code projects the states on free atoms' orbitals, made orthogonal by Löwdin's method, and our own script averages over energy, so counts and shares are approximate.", "A shell's centre is the mean energy of the middle 80% of its filled states, over all its element's atoms, and its marks are the means around their 10% and 90% points. Its count includes its share of the bonds, so a formally empty shell has one too.", "Energies are from the Fermi level, and states are counted down to −12 eV, or −17 for Ta 5d. A shell may have gaps between its marks, so its centre is a mean and needn't be a level. Weight in a distant band can pull a mark far out, and the centre too.", "Densities of states are of both spins, and are converged to about 5%, except beside narrow peaks and in dips. Those at the Fermi level are averaged over about 0.1 eV, so beside a steep edge they take in its tail.", "The rest of the states lies in shells that aren't named, such as most elements' outer s, or in no orbital, as between the atoms. Most metals' empty p shells aren't projected on, so their neighbours' counts and shares take in part of that weight.", "These states are calculated without spin–orbit coupling, which would split Ta 5d.", "The remaining notes are on the crystal's structure and ground state.", "r²SCAN can give a metal moments that are too large, or that the real one lacks, and can choose the wrong order."], "caution": "The crystal's structure or ground state is in some doubt; see the notes after the results.", "values": {"filled_shells": {"Ta 5d": {"electrons_per_atom": 4.1, "centre_eV": -2.39, "lower_mark_eV": -4.6, "upper_mark_eV": -0.6}, "Mn 3d": {"electrons_per_atom": 5.8, "centre_eV": -2.39, "lower_mark_eV": -4.3, "upper_mark_eV": -0.7}}, "states_at_the_fermi_level_per_eV_per_atom": 0.87, "mean_states_per_eV_per_atom_in_ranges_from_the_fermi_level": {"−1.5 to 0 eV": 1.07, "−0.3 to 0 eV": 0.92, "0 to 0.3 eV": 1.12, "0 to 1.5 eV": 1.05}, "shares_at_the_fermi_level_percent": {"Mn 3d": 59, "Ta 5d": 30, "the rest": 11}, "states_at_the_fermi_level_per_eV_per_atom_of_its_element": {"Ta 5d": 0.77, "Mn 3d": 0.77}}, "structure": {"origin_choice": 2, "cell": {"a": 6.915}, "sites": [["Ta", "8a", 0.125, 0.125, 0.125], ["Mn", "16d", 0.5, 0.5, 0.5]], "relaxed_in": "r²SCAN", "starting_structure": "a calculated one from the Open Quantum Materials Database"}, "ground_state": {"method": "r²SCAN", "program": "our DFT code", "energy_above_hull_meV_per_atom": 42, "magnetic_order": "antiferromagnetic"}, "notes_on_the_results": {"notes": ["Within 1.5 eV of the Fermi level the density of states, per eV and atom and averaged over about 0.1 eV, is highest (1.72) at −1.40 eV. Within 1.5 eV of the Fermi level it is lowest (0.62) at +0.70 eV.", "The remaining notes are on the crystal's structure and ground state.", "The crystal lies 42 meV per atom above another structure of this formula, one from the Materials Project in space group P6_3/mmc.", "In its magnetic order, a distortion strains the crystal by up to 1.2% and shifts atoms by up to 0.04 Å, which is averaged out in the structure that is given."]}, "run_times": {"this_property": ["Our DFT code, r²SCAN single point with density of states (12 atoms, 245 k-points, 1,960-point k-mesh for the density of states, spin-polarised): 36 s on 16 vCPUs (AMD EPYC)."]}}